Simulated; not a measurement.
{"formula": "CuGeAsSe", "space_group": "R3m", "property": "surface energy and work function", "of": {"face": "(1 0 -1 1)", "terminations": ["half a plane of Cu, with As at 0.41 Å beneath it as cut", "half a plane of Cu, with Se at 1.24 Å beneath it as cut"]}, "method": {"name": "r²SCAN on a slab", "program": "dft", "known_error": "In our r²SCAN tests, work functions were 0.2 eV too low on average and up to 0.7 (37 faces of 16 crystals), and five elements' mean surface energies within 21% of measurement; compounds' are untested."}, "notes": ["The surface stress is rough: in our test on one face of a metal, it went from 0.8 to 1.9 N/m with the mesh and the thickness.", "The cut leaves half of one plane on each side, and a face that ends in a whole plane can have very different values.", "The cut breaks 5.8 Cu–Se (2.38 Å), 3.9 Ge–As (2.51 Å) and 1.9 Cu–As (2.36 Å) bonds per nm², for the two new faces together.", "The slab's two sides differ, so its energy and stress are their means, and any pair of numbers is in the order of the terminations.", "The slab is bare and stoichiometric. A learned potential (PET-OMat) chose its cut and starting positions, from which r²SCAN relaxed it, with its middle held. A reconstruction may have been missed, and no other thickness was tried.", "The remaining notes are on the crystal's structure and ground state.", "r²SCAN puts Cu's and Ag's filled d levels too high, so such a compound's gap is typically 0.6 to 1.1 eV too narrow, and can close."], "caution": "Some of these results are doubtful; see the notes after them.", "values": {"mean_surface_energy_J_per_m2": 0.7, "work_function_eV": [5.43, 5.34], "mean_tensile_surface_stress_averaged_over_directions_N_per_m": 0.8, "outer_atoms_move_out_from_slab_middle_A": [{"Cu": -0.91}, {"Cu": -1.85}]}, "structure": {"cell": {"a": 3.948, "c": 19.324}, "sites": [["Cu", "3a", 0, 0, 0], ["Ge", "3a", 0, 0, 0.4908], ["As", "3a", 0, 0, 0.8779], ["Se", "3a", 0, 0, 0.3682]], "relaxed_in": "r²SCAN", "starting_structure": "a calculated one from the Alexandria database", "slab": {"atoms": 40, "thickness_A": 16.8, "surface_cell": {"a": 6.83, "b": 7.9, "gamma": 73.2}}}, "ground_state": {"method": "r²SCAN", "program": "dft", "energy_above_hull_meV_per_atom": 0, "magnetic_order": "none"}, "notes_on_the_results": {"notes": ["Relaxing forms new Cu–Cu bonds of 2.54 Å.", "It moves Cu atoms by up to 1.9 Å, so the values are of a face that has rearranged, and may no longer end as it was cut.", "Another cut of this face gives 0.76 J/m², as the mean of its two sides.", "Another cut of this face gives 0.71 J/m², as the mean of its two sides."]}, "run_times": {"this_property": ["The learned potential PET-OMat, first guess at the structure, which DFT may not use (4 atoms): 9 s on 4 vCPUs (Intel Xeon).", "The learned potential PET-OMat, screening and relaxations of candidate slabs, 3 runs (at most 112 atoms): from 36 s (1 face) to 3.1 min (12 faces) on 16 vCPUs, summing to 4.4 min.", "r²SCAN relaxation in a fixed cell (8 atoms, 100 k-points, cell with vacuum, 4 steps): 12 s on 4 vCPUs (AMD EPYC 9R45).", "r²SCAN single point, 2 runs: 19 s (8 atoms, 196 k-points, cell with vacuum) and 59 s (4 atoms, 2,156 k-points) on 4 vCPUs (Intel Xeon).", "r²SCAN relaxation in a fixed cell, 4 runs (cell with vacuum): from 48 s (20 atoms, 60 k-points, 6 steps) to 5.6 min (40 atoms, 30 k-points, 6 steps) on 16 vCPUs, summing to 11 min.", "r²SCAN single point, 5 runs: from 85 s (20 atoms, 112 k-points, cell with vacuum) to 2.6 min (40 atoms, 56 k-points, cell with vacuum) on 16 vCPUs (Intel Xeon), summing to 9.7 min.", "r²SCAN single point, 2 runs (4 atoms): 2.4 min (2,240 k-points) and 2.6 min (2,352 k-points) on 4 vCPUs (Intel Xeon).", "Together these used 7.2 vCPU-hours.", "These runs were for 5 cuts of its faces together."]}}